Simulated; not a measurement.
{"formula": "Ti6Rh7Al16", "space_group": "Fm-3m", "property": "surface energy and work function", "of": {"face": "(1 1 0)", "terminations": ["TiAl2 (out of Ti2Al2), with 2 Al at 0.50 Å beneath it as cut", "Ti (out of Ti2Al2), with Ti2Rh3Al8 at 1.52 Å beneath it as cut"]}, "method": {"name": "r²SCAN on a slab", "program": "dft", "known_error": "In our r²SCAN tests on four faces of Fe and Ni, work functions were 0.25 to 1.0 eV too low, and Fe's mean surface energy matched measurement; other magnets' are untested."}, "notes": ["The slab was started in the crystal's magnetic order, and no other was tried at the face.", "The surface stress is rough: in our test on one face of a metal, it went from 0.8 to 1.9 N/m with the mesh and the thickness.", "The cut shares one plane's atoms unevenly between the two sides, and a face that ends in a whole plane can have very different values.", "The cut breaks 17.5 Al–Al (2.74 to 3.10 Å), 15.6 Ti–Al (2.72 to 3.17 Å), 13.6 Rh–Al (2.46 to 2.64 Å), 9.7 Ti–Rh (3.13 Å) and 3.9 Ti–Ti (3.05 Å) bonds per nm², for the two new faces together.", "The slab's two sides differ, so its energy and stress are their means, and any pair of numbers is in the order of the terminations.", "The slab is bare and stoichiometric. A learned potential (PET-OMat) chose its cut and starting positions, from which r²SCAN relaxed it, with its middle held. A reconstruction may have been missed, and no other thickness was tried."], "caution": "Some of these results are doubtful; see the notes after them.", "values": {"mean_surface_energy_J_per_m2": 1.87, "work_function_eV": [4.49, 4.47], "mean_tensile_surface_stress_averaged_over_directions_N_per_m": 2.0, "outer_atoms_move_out_from_slab_middle_A": [{"Ti": -0.55, "Al": 0.06}, {"Ti": -1.11}]}, "structure": {"cell": {"a": 12.044}, "sites": [["Ti", "24e", 0.321, 0, 0], ["Rh", "4a", 0, 0, 0], ["Rh", "24d", 0, 0.25, 0.25], ["Al", "32f", 0.1199, 0.1199, 0.1199], ["Al", "32f", 0.341, 0.341, 0.341]], "relaxed_in": "r²SCAN", "starting_structure": "a calculated one from the Materials Project", "slab": {"atoms": 87, "thickness_A": 12.8, "surface_cell": {"a": 8.52, "b": 12.04, "gamma": 90.0}}}, "ground_state": {"method": "r²SCAN", "program": "dft", "energy_above_hull_meV_per_atom": 19, "magnetic_order": "ferromagnetic", "kind_of_order_is_decided_in_this_method": false}, "notes_on_the_results": {"notes": ["Relaxing forms new Ti–Ti bonds of 2.75 Å in place of severed ones.", "It moves Ti atoms by up to 1.9 Å, so the values are of a face that has rearranged, and may no longer end as it was cut.", "Another cut of this face gives 1.9 J/m², as the mean of its two sides.", "The remaining notes are on the crystal's structure and ground state.", "The magnetic order is undecided, since the lowest states are too close to rank with confidence. DFT often gives a metal weak moments that the real one lacks, so this one's may not be real."]}, "run_times": {"this_property": ["The learned potential PET-OMat, first guess at the structure, which DFT may not use (29 atoms): 9 s on 4 vCPUs (Intel Xeon).", "The learned potential PET-OMat, screening and relaxations of candidate slabs, 4 runs: from 55 s (at most 96 atoms, 1 face) to 3.9 min (at most 169 atoms, 3 faces) on 16 vCPUs (AMD EPYC), summing to 9.8 min.", "r²SCAN relaxation in a fixed cell (58 atoms, 25 k-points, spin-polarised, cell with vacuum, 5 steps): 8 s on one H100 GPU.", "r²SCAN relaxation in a fixed cell, 4 runs (spin-polarised, cell with vacuum): from 2.2 min (58 atoms, 25 k-points, 7 steps) to 9.1 min (87 atoms, 15 k-points, 6 steps) on 16 vCPUs (Intel Xeon), summing to 24 min.", "r²SCAN single point, 3 runs (spin-polarised): from 7 s (29 atoms, 490 k-points) to 13 s (29 atoms, 560 k-points) on one H100 GPU, summing to 27 s.", "r²SCAN single point, 4 runs (spin-polarised): from 5.2 min (58 atoms, 49 k-points, cell with vacuum) to 34 min (29 atoms, 539 k-points) on 4 vCPUs, summing to 60 min.", "r²SCAN single point, 4 runs (spin-polarised): from 2.4 min (58 atoms, 49 k-points, cell with vacuum) to 8.7 min (87 atoms, 35 k-points, cell with vacuum) on 16 vCPUs, summing to 20 min.", "Together these used 18 vCPU-hours and 36 s of an H100.", "These runs were for 5 cuts of its faces together."]}}